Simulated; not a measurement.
{"formula": "HfFe6Ga6", "space_group": "Immm", "property": "surface energy and work function", "of": {"face": "(0 1 1)", "termination": "half a plane of Fe, with 2 Ga at 0.98 Å beneath it as cut"}, "method": {"name": "r²SCAN on a slab", "program": "dft", "known_error": "In our r²SCAN tests on four faces of Fe and Ni, work functions were 0.25 to 1.0 eV too low, and Fe's mean surface energy matched measurement; other magnets' are untested."}, "notes": ["The slab was started in the crystal's magnetic order, and no other was tried at the face.", "The surface stress is rough: in our test on one face of a metal, it went from 0.8 to 1.9 N/m with the mesh and the thickness.", "The moments are sizes, for each element's outermost atoms, however deep those lie. Each is within a sphere whose radius is about 0.4 of its atom's shortest bond, so a change in that bond at the face changes the value by that alone.", "The cut leaves half of one plane on each side, and a face that ends in a whole plane can have very different values.", "The cut breaks 26.7 Fe–Ga (2.52 to 2.57 Å), 26.7 Ga–Ga (2.70 to 3.17 Å), 6.7 Fe–Fe (2.48 Å) and 6.7 Hf–Fe (3.25 Å) bonds per nm², for the two new faces together.", "The slab is bare and stoichiometric. A learned potential (PET-OMat) chose its cut and starting positions, from which r²SCAN relaxed it, with its middle held. A reconstruction may have been missed, and no other thickness was tried.", "The values leave out spin–orbit coupling.", "The remaining notes are on the crystal's structure and ground state.", "r²SCAN can give a metal moments that are too large, or that the real one lacks, and can choose the wrong order."], "values": {"surface_energy_J_per_m2": 1.93, "work_function_eV": 4.22, "tensile_surface_stress_averaged_over_directions_N_per_m": 1.5, "outer_atoms_move_out_from_slab_middle_A": {"Fe": -0.17}, "moment_within_spheres_of_topmost_atoms_μB": {"Fe": 2.92}, "their_moment_within_spheres_in_the_crystal_μB": {"Fe": 2.53}}, "structure": {"cell": {"a": 4.982, "b": 8.441, "c": 8.554}, "sites": [["Hf", "2a", 0, 0, 0], ["Fe", "4h", 0, 0.2584, 0.5], ["Fe", "8k", 0.25, 0.25, 0.25], ["Ga", "4g", 0, 0.3312, 0], ["Ga", "4i", 0, 0, 0.3424], ["Ga", "4j", 0.5, 0, 0.1792]], "relaxed_in": "r²SCAN", "starting_structure": "a calculated one from the Materials Project", "slab": {"atoms": 52, "thickness_A": 12.0, "surface_cell": {"a": 4.98, "b": 12.02, "gamma": 90.0}}}, "ground_state": {"method": "r²SCAN", "program": "dft", "energy_above_hull_meV_per_atom": 0, "magnetic_order": "ferromagnetic"}, "notes_on_the_results": {"notes": ["Another cut of this face gives 1.92 J/m², as the mean of its two sides."]}, "run_times": {"this_property": ["The learned potential PET-OMat, first guess at the structure, which DFT may not use (13 atoms): 7 s on 4 vCPUs (Intel Xeon).", "The learned potential PET-OMat, screening and relaxations of candidate slabs, 3 runs (at most 96 atoms): from 1.9 min (1 face) to 4.5 min (12 faces) on 16 vCPUs (AMD EPYC), summing to 8.6 min.", "r²SCAN relaxation in a fixed cell, 4 runs (spin-polarised, cell with vacuum): from 1.7 min (26 atoms, 64 k-points, 4 steps) to 2.9 min (52 atoms, 24 k-points, 5 steps) on 16 vCPUs (AMD EPYC), summing to 9.9 min.", "r²SCAN single point, 8 runs (spin-polarised): from 53 s (13 atoms, 11×11×11 k-mesh) to 3.5 min (39 atoms, 81 k-points, cell with vacuum) on 16 vCPUs (AMD EPYC), summing to 18 min.", "Together these used 9.7 vCPU-hours.", "These runs were for 4 cuts of its faces together."]}}